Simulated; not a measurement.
{"formula": "SbPO2Cl6", "space_group": "P2_1/c", "property": "effective masses", "method": {"name": "r²SCAN+rVV10 without spin–orbit coupling or phonons, as the bare bands' conductivity masses, averaged over each edge's carriers at 300 K", "program": "The DFT code and BoltzTraP2 26.3.1"}, "notes": ["A carrier's mass is the harmonic mean over directions.", "The distance to the next band is the least at one k-point, among the states within 0.1 eV of the edge.", "A density-of-states mass gives the effective density of states at 300 K, and can lie under the conductivity mass where a band isn't parabolic.", "Coordinates of k are in the reciprocal axes of the conventional cell.", "The remaining notes are on the crystal's structure and ground state.", "In a crystal of molecules, the gap in r²SCAN+rVV10 was typically 35 to 45% narrower than by G₀W₀ in our tests."], "caution": "Some of these results are doubtful; see the notes after them.", "structure": {"cell": {"a": 8.545, "b": 11.162, "c": 10.818, "beta": 108.53}, "sites": [["Sb", "4e", 0.1941, 0.0399, 0.2338], ["P", "4e", 0.1972, 0.5978, 0.4558], ["O", "4e", 0.0184, 0.6242, 0.3815], ["O", "4e", 0.228, 0.4981, 0.5555], ["Cl", "4e", 0.0406, 0.6374, 0.7105], ["Cl", "4e", 0.1351, 0.0936, 0.4233], ["Cl", "4e", 0.2955, 0.7498, 0.5372], ["Cl", "4e", 0.3183, 0.2217, 0.2169], ["Cl", "4e", 0.3192, 0.5533, 0.3349], ["Cl", "4e", 0.4463, 0.5554, 0.8375]], "relaxed_in": "r²SCAN+rVV10", "starting_structure": "a calculated one from the Materials Project"}, "values": {"electron_mass_mₑ": 2.2, "electron_masses_by_direction_mₑ": {"along b": 1.1, "at 12° from c": 3.1, "at 12° from the normal to the bc plane": 6.2}, "electron_density_of_states_mass_mₑ": 2.0, "effective_density_of_conduction_states_at_300_K_per_cm3": 7e+19, "conduction_bottom_at": "Γ", "distance_to_the_next_conduction_band_eV": 0.02, "hole_mass_mₑ": 6.3, "hole_masses_by_direction_mₑ": {"along b": 3.6, "along c": 5.5, "normal to the bc plane": 42}, "hole_density_of_states_mass_mₑ": 7.0, "effective_density_of_valence_states_at_300_K_per_cm3": 4.7e+20, "valence_top_at": "zone-boundary point k = (0.5, 0, 0)", "distance_to_the_next_valence_band_eV": 0.0}, "ground_state": {"method": "r²SCAN+rVV10", "program": "dft", "energy_above_hull_meV_per_atom": 0, "magnetic_order": "none"}, "notes_on_the_results": {"notes": ["The valence band comes within 0.02 eV of its top at Γ too."], "on_the_method": {"known_error": "We have no test on crystals of molecules or on bands as narrow as its holes', whose masses depend strongly on the functional, and whose real carriers often hop as small polarons."}}, "run_times": {"this_property": ["r²SCAN+rVV10 single point with band energies, 5 runs (40 atoms, 12 k-points): from 19 s (bands at 22 k-points) to 2.4 min (bands at 238 k-points) on 16 vCPUs, summing to 8.0 min.", "BoltzTraP2, band interpolation and Boltzmann transport (40 atoms, 16 bands, 385 irreducible k-points): 3 s on 4 vCPUs (Intel Xeon).", "Together these used 2.1 vCPU-hours."]}}